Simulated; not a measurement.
{"formula": "CrMnFe2", "space_group": "P4mm", "property": "relaxed structure and formation energy", "method": {"name": "r²SCAN", "program": "dft", "known_error": "On magnetic metals in our tests, it missed measured formation enthalpies by 0.08 eV per atom and volumes by 2% on average. Its competing phases and elements may have used any of our builds. Put on one zero, their energies agreed within 0.13 meV per atom in nine of ten, but about one magnetic run in fifty ended in another state."}, "notes": ["A learned potential took the relaxation's first steps, and DFT finished it. No distortion of lower symmetry was looked for, except any that an order of spins or orbitals brings, so the crystal may be unstable against one.", "The hull is built from a list of measured and predicted phases of these elements, in the same method. Most of those were relaxed by a learned potential and then loosely by DFT, which in a few left the potential's cell as it was.", "In our tests the cohesive energies of 22 transition metals missed by 0.4 eV per atom on average, and a compound carries its elements' errors in proportion.", "The states at the Fermi level are averaged over about 0.1 eV.", "A label such as Fe1 counts that element's sites, in the structure's order.", "Our list of phases has no other structure of this formula, so none was compared.", "r²SCAN puts the magnetic metals Cr, Fe and Co too low in energy beside many of their compounds, so one that has been made can seem unstable, most of all where that element is among its competing phases. In our tests, the formation energies of CoSb, Co₂P, Zr₂Co, HfCo₂, FeGe, FeSi and Cr₃Si lay about 0.1 to 0.2 eV per atom above measured ones, but those of Pt's alloys with Cr or Fe (CrPt₃, FePt, FePt₃ and Fe₃Pt) lay about as far below.", "r²SCAN can give a metal moments that are too large, or that the real one lacks, and can choose the wrong order."], "caution": "Some of these results are doubtful; see the notes after them.", "structure": {"cell": {"a": 2.927, "c": 5.812}, "sites": [["Cr", "1a", 0, 0, 0], ["Mn", "1b", 0.5, 0.5, 0.2534], ["Fe", "1a", 0, 0, 0.5118], ["Fe", "1b", 0.5, 0.5, 0.7386]], "relaxed_in": "r²SCAN", "before_relaxation": {"source": "a calculated one from the Alexandria database", "space_group": "Cmm2", "cell": {"a": 2.841, "b": 3.993, "c": 8.013}, "sites": [["Cr", "2a", 0, 0, 0], ["Mn", "2b", 0, 0.5, 0.2439], ["Fe", "2a", 0, 0, 0.4967], ["Fe", "2b", 0, 0.5, 0.7491]]}}, "values": {"formation_energy_eV_per_atom": 0.076, "energy_above_hull_meV_per_atom": 76, "cohesive_energy_eV_per_atom": 3.94, "band_gap_eV": 0.0, "states_at_fermi_level_per_eV_per_atom": 0.61, "unenhanced_sommerfeld_coefficient_mJ_per_K2_per_mol_of_atoms": 1.44, "density_g_per_cm3": 7.29, "volume_Å3_per_atom": 12.45, "magnetic_order": "ferrimagnetic", "kind_of_order_is_decided_in_this_method": true, "net_moment_μB_per_formula_unit": 5.47, "dimensions_of_bonding": 3, "is_polar": true, "nearest_neighbours_Å": {"Fe–Fe": 2.45, "Cr–Mn": 2.54}, "neighbours": {"Cr": "4 Mn at 2.54 Å, 6 Fe (4 at 2.57, 1 at 2.84 and 1 at 2.97 Å) and 4 Cr at 2.93 Å", "Mn": "4 Cr at 2.54 Å, 6 Fe (4 at 2.56, 1 at 2.82 and 1 at 2.99 Å) and 4 Mn at 2.93 Å", "Fe1": "8 Fe (4 at 2.45 and 4 at 2.93 Å), 4 Mn at 2.56 Å and 2 Cr at 2.84 and 2.97 Å", "Fe2": "8 Fe (4 at 2.45 and 4 at 2.93 Å), 4 Cr at 2.57 Å and 2 Mn at 2.82 and 2.99 Å"}, "lowest_mixture_of_other_formulas": [{"formula": "Fe", "share_of_atoms": 0.5}, {"formula": "Cr", "share_of_atoms": 0.25}, {"formula": "Mn", "share_of_atoms": 0.25}], "energy_above_that_mixture_meV_per_atom": 76}, "notes_on_the_results": {"notes": ["The crystal's relaxation moved far from the starting structure.", "The crystal's relaxation began in space group Cmm2 with 4 atoms in the primitive cell, and ended within 0.03 Å of the higher symmetry of space group P4mm.", "The formation energy is relative to antiferromagnetic bcc Cr, antiferromagnetic δ-Mn (lower in r²SCAN than its usual form) and ferromagnetic bcc Fe."]}, "run_times": {"relaxation_and_ground_state": ["The learned potential PET-OMat, first guess at the structure, which DFT may not use (4 atoms): 10 s on 4 vCPUs (AMD EPYC).", "r²SCAN single point, 8 runs (4 atoms, spin-polarised): from 38 s (192 k-points) to 3.5 min (810 k-points, light settings) on 4 vCPUs (Intel Xeon), summing to 14 min.", "r²SCAN relaxation, 16 runs (spin-polarised): from 15 s (4 atoms, 784 k-points, 8 steps) to 94 s (4 atoms, 4,608 k-points, 11 steps) on 16 vCPUs (Intel Xeon), summing to 12 min.", "r²SCAN relaxation (4 atoms, 810 k-points, spin-polarised, 5 steps): 72 s on 4 vCPUs (Intel Xeon).", "r²SCAN single point, 43 runs (light settings): from 9 s (4 atoms, 968 k-points, spin-polarised) to 48 s (8 atoms, 512 k-points, spin-polarised) on 4 vCPUs (Intel Xeon), summing to 18 min.", "r²SCAN single point, 12 runs (8 atoms, spin-polarised): from 13 s (880 k-points) to 55 s (512 k-points, light settings) on 16 vCPUs, summing to 5.5 min.", "r²SCAN single point with band energies (4 atoms, 4,096 k-points, bands at 364 k-points, spin-polarised): 28 s on 16 vCPUs (Intel Xeon).", "Together these used 6.9 vCPU-hours."]}}